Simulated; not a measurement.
{"formula": "Cs2In2(Te4O10)(TeO3)2", "space_group": "P-1", "property": "relaxed structure and ground state", "method": {"name": "PBE", "program": "dft", "in_general": "The crystal is relaxed with density functional theory in a plane-wave PAW code, using PBE, a GGA functional, with spin. DFT starts from a learned potential's guess (PET-MAD or PET-OMat) where that lies near the starting structure, and from the starting structure too where the guess goes far. A few collinear magnetic orders are tried wherever a moment survives, and the relaxation keeps the starting symmetry unless such an order lowers it. All this is at 0 K, for perfectly ordered crystals, without zero-point energy, spin–orbit coupling, a Hubbard U or long-range dispersion forces."}, "notes": ["Its formula, as written here, counts as 2 formula units."], "structure": {"cell": {"a": 5.891, "b": 8.042, "c": 11.437, "alpha": 78.92, "beta": 89.68, "gamma": 71.42}, "sites": [["Cs", "2i", 0.171, 0.613, 0.3353], ["In", "1a", 0, 0, 0], ["In", "1f", 0.5, 0, 0.5], ["Te", "2i", 0.0638, 0.8343, 0.6483], ["Te", "2i", 0.2135, 0.5236, 0.9184], ["Te", "2i", 0.4863, 0.0286, 0.1623], ["O", "2i", 0.1164, 0.4617, 0.103], ["O", "2i", 0.1816, 0.2232, 0.4242], ["O", "2i", 0.1836, 0.7618, 0.9247], ["O", "2i", 0.2277, 0.5896, 0.731], ["O", "2i", 0.2509, 0.1231, 0.9067], ["O", "2i", 0.2644, 0.9032, 0.1542], ["O", "2i", 0.2653, 0.8306, 0.5184], ["O", "2i", 0.3953, 0.0637, 0.6761]], "relaxed_in": "PBE", "starting_structure": "a measured one from the Crystallography Open Database", "before_relaxation": {"space_group": "P-1", "cell": {"a": 5.808, "b": 7.746, "c": 11.288, "alpha": 79.55, "beta": 89.42, "gamma": 69.38}, "sites": [["Cs", "2i", 0.1813, 0.61, 0.3391], ["In", "1a", 0, 0, 0], ["In", "1f", 0.5, 0, 0.5], ["Te", "2i", 0.0766, 0.8259, 0.6523], ["Te", "2i", 0.2215, 0.5085, 0.9205], ["Te", "2i", 0.4861, 0.0241, 0.1659], ["O", "2i", 0.1107, 0.465, 0.1026], ["O", "2i", 0.1648, 0.2218, 0.4293], ["O", "2i", 0.184, 0.7561, 0.9228], ["O", "2i", 0.2338, 0.5731, 0.7342], ["O", "2i", 0.2395, 0.1287, 0.9023], ["O", "2i", 0.2743, 0.8955, 0.1481], ["O", "2i", 0.2936, 0.8137, 0.5306], ["O", "2i", 0.4068, 0.0767, 0.6727]]}}, "values": {"volume_Å3_per_atom": 19.35, "density_g_per_cm3": 5.01, "formation_energy_eV_per_atom": -1.255, "band_gap_eV": 3.04, "least_direct_gap_eV": 3.07, "magnetic_order": "none"}, "measured": ["Measured at 298 K: a = 5.808 Å, b = 7.746 Å, c = 11.288 Å, α = 79.55°, β = 89.42° and γ = 69.38° (Bae et al., Inorganic Chemistry, 2014; COD 4341257). The relaxed volume is 7.8% larger. In the measured cell, the relaxed fractional coordinates put every atom within 0.21 Å of its measured place."], "notes_on_the_results": {"notes": ["Relaxed Cs₂In₂(Te₄O₁₀)(TeO₃)₂ (its formula unit is taken as CsInTe₃O₈): space group P-1, 26 atoms in the primitive cell, 19.35 Å³ per atom, 5.01 g/cm³", "Neighbours: Cs has 9 O at 3.00 to 3.63 Å [2 more O at 4.10 to 4.17 Å]. In1 and In2 have 6 O at 2.18 to 2.21 Å [InO₆ octahedron, angles 87 to 93°]. Te1 and Te3 have 3 O at 1.89 to 1.95 Å [TeO₃ trigonal pyramid]. Te2 has 4 O at 1.88 to 2.19 Å. O1 has 2 Te at 1.92 and 2.19 Å (102° apart) and 1 Cs at 3.19 Å. O2 has 1 Te at 1.89 Å, 1 In at 2.18 Å (Te–O–In 117°) and 2 Cs at 3.09 and 3.63 Å. O3 has 1 Te at 1.88 Å and 1 In at 2.21 Å (Te–O–In 147°). O4 has 2 Te at 1.95 and 2.11 Å (119° apart) and 2 Cs at 3.42 and 3.54 Å. O5 and O8 have 1 Te at 1.90 to 1.91 Å, 1 In at 2.19 to 2.21 Å (Te–O–In 117 to 137°) and 1 Cs at 3.50 to 3.58 Å. O6 and O7 have 1 Te at 1.90 Å, 1 In at 2.21 Å (Te–O–In 117 to 119°) and 1 Cs at 3.00 to 3.13 Å.", "Formation energy: −1.255 eV per atom, from bcc Cs (space group Im-3m), tetragonal In (space group I4/mmm), trigonal Te (space group P3_121) and O₂ molecules.", "Magnetism: no moments survive from a start with parallel spins.", "Band gap (PBE): 3.04 eV, indirect, from a point near k = (0.31, 0.57, 0.46) to a point near k = (0.53, 0.27, 0.28). At their nearest, the two edges' k-points lie 0.23 Å⁻¹ apart. The least direct gap is 3.07 eV, at a point near k = (0.55, 0.37, 0.39). Here k is in the reciprocal axes of the conventional cell."]}, "run_times": {"this_calculation": ["The learned potential PET-MAD, first guess at the structure, which DFT may not use (26 atoms): 19 s on 4 vCPUs (Intel Xeon).", "PBE single point, 2 runs (26 atoms): 13 s (100 k-points) and 14 s (24 k-points, spin-polarised) on 16 vCPUs.", "PBE relaxation (26 atoms, 24 k-points, 10 steps): 23 s on 16 vCPUs (Intel Xeon).", "PBE single point with band energies, 3 runs (26 atoms, 24 k-points): from 10 s (bands at 45 k-points) to 22 s (bands at 111 k-points) on 16 vCPUs, summing to 44 s.", "Together these used 26 vCPU-minutes."]}}